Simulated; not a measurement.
{"formula": "NbGe2", "space_group": "P6_222", "property": "optical response and colour of a metal", "method": {"name": "r²SCAN", "program": "dft", "known_error": "In our tests on 21 metals, its reflectance near 633 nm missed the measured one by 4 percentage points in the median, but by 19 to 28 in copper, TiN and AuAl₂, and in an earlier test by 38 in VN."}, "notes": ["The spectrum is that of independent particles, without local fields or spin–orbit coupling. The free electrons' damping isn't calculated, but taken as 0.1 eV. The transitions between bands are smeared by 0.1 eV, and their lifetimes, which would smooth peaks and dips, are left out.", "A reflectance is a flat surface's at normal incidence, and the colour is that of its mirror reflection in daylight. They and ε are means over polarisations. The film is free-standing and has that mean ε, and the sunlight is AM1.5G. The sphere is far smaller than the wavelength, and a value for a range is a mean over photon energy.", "The lowest plasmon is taken as the first energy at which ε₁ rises through zero with an ε₂ under 2, or under 5 if that zero is sharp. The strongest peak of energy loss can lie far higher. Over 8 eV ε₁ often grazes zero, so the plasmon can be many eV wide, and another zero could have counted. Its energy hasn't been tested against measurement."], "structure": {"cell": {"a": 4.981, "c": 6.773}, "sites": [["Nb", "3c", 0.5, 0, 0], ["Ge", "6i", 0.1633, 0.3266, 0]], "relaxed_in": "r²SCAN", "starting_structure": "a calculated one from the Materials Project"}, "values": {"unscreened_plasma_energy_of_free_electrons_eV": 3.41, "least_unscreened_plasma_energy_over_polarisations_eV": 3.25, "polarisation_of_plasmon_and_onset": "along c", "lowest_plasmon_eV": 19.46, "interband_onset_eV": null, "reflectance_percent": {"450 nm": 57, "550 nm": 58, "633 nm": 59, "650 nm": 58}, "permittivity_at_633_nm": {"ε1": 19, "ε2": 36}, "interband_ε2": {"0.5 eV": 34, "0.75 eV": 22, "1 eV": 28, "1.25 eV": 22, "1.5 eV": 19, "2 eV": 36, "3 eV": 25, "5 eV": 17}, "colour_CIELAB": {"L*": 81, "a*": 1, "b*": 1, "C*": 1}, "sunlight_absorbed_by_an_opaque_piece_percent": 45, "daylight_through_a_10_nm_film_percent": 13, "width_of_hyperbolic_range_eV": 0.0, "absorption_of_a_small_sphere_in_water_um2_per_um3": {"400 to 700 nm": 7.6, "700 to 1350 nm": 3.1}, "mean_interband_ε2_from_800_to_2500_nm": 24}, "ground_state": {"method": "r²SCAN", "program": "dft", "energy_above_hull_meV_per_atom": 0, "magnetic_order": "none"}, "notes_on_the_results": {"notes": ["The free electrons' plasma energy is 3.41 eV (3.2 across c and 3.7 along c). The plasmon is given for light polarised along c, where the crystal conducts best. That polarisation's ε₁ first rises through zero at 0.76 eV, but with an ε₂ of 21 that is too damped to count as a plasmon. The lowest zero that is sharp, or has little loss, is the plasmon at 19.46 eV.", "Up to 8 eV, the mean ε₂ of the transitions between bands has local peaks of 36 at 2.0 eV and 19 at 5.7 eV. For light polarised along c, the ε₂ of the transitions between bands is already over 1 at 0.3 eV, the lowest energy that is looked at, so no onset is given. A clear window, in which it stays under 1 just above the plasmon, is looked for only where the plasmon lies under 5 eV.", "At 633 nm, depending on the polarisation, it reflects 60% across c and 55% along c, a contrast of 6 points by the unrounded values.", "The absorption of a small sphere of it in water has no strong, clear peak between 0.5 and 5 eV, but rises to 30 μm² per μm³ by 5 eV. The sphere's plasmon needs ε₁ near −3.5 and a small ε₂.", "From 4.11 eV to 5.60 eV, ε₁ is negative for one polarisation and positive for another, and that is the widest of several such stretches. But to count as hyperbolic it has to be larger in size than ε₂ in both, and no such range is 0.05 eV wide. Within that stretch it comes nearest at 5.40 eV, where ε is 2.4 + 16i across c and −6.7 + 16i along c."]}, "run_times": {"this_property": ["r²SCAN single point with independent-particle optics (9 atoms, 567 k-points, 59 empty bands): 42 min on 4 vCPUs (AMD EPYC)."]}}